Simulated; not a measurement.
{"formula": "MgHgS2", "space_group": "R3m", "property": "Seebeck coefficient against doping and temperature", "of": {"carriers": "electrons"}, "method": {"name": "Boltzmann equation at a constant relaxation time, on HSE06's bands with spin–orbit coupling, as our own script fitted them to its levels and r²SCAN's", "program": "The DFT code and BoltzTraP2 26.3.1", "known_error": "In our only tests with gaps over 1 eV in r²SCAN, on three oxides and TiCoSb, whose gaps reach 2.2 eV, it fell short of all 14 measured coefficients, typically by a third."}, "notes": ["BoltzTraP2 interpolated the bands from 236 k-points that symmetry leaves distinct, and misses further points near the edges by about 2 meV.", "Each mass is that of one parabolic band with as many electrons and the same conductivity or Seebeck coefficient.", "The values without an axis are for grains of all orientations side by side.", "While one sign of carrier conducts, the coefficient depends on how the relaxation time changes with energy, and not on its length. The second set of values has scattering in proportion to the density of states, which in doped crystals missed measurements by more, nearly always falling short, and sometimes had the wrong sign.", "The highest power factor is sought among the dopings of 10¹⁷ to 10²¹ per cm³ that give the coefficient the carriers' own sign, and leave the Fermi level within 0.5 eV of the gap.", "Doping only moves the Fermi level in the static crystal's bands, which is crude at 10²¹ per cm³. Phonon drag and polarons are left out, and whether the crystal can be so doped or so heated isn't calculated."], "caution": "Some of these results are doubtful; see the notes after them.", "structure": {"cell": {"a": 4.107, "c": 19.958}, "sites": [["Mg", "3a", 0, 0, 0], ["Hg", "3a", 0, 0, 0.4967], ["S", "3a", 0, 0, 0.3685], ["S", "3a", 0, 0, 0.8772]], "relaxed_in": "r²SCAN", "starting_structure": "a calculated one from the Alexandria database"}, "values": {"net_doping_per_cm3": [1e+18, 1e+19, 1e+20, 1e+21], "seebeck_coefficient_microvolt_per_K": {"300 K": [-266, -102, -27, null], "600 K": [-356, -172, -54, null], "900 K": [-412, -222, -80, null]}, "seebeck_coefficient_with_scattering_by_density_of_states_microvolt_per_K": {"300 K": [-216, -66, -9, null], "600 K": [-302, -123, -20, null], "900 K": [-353, -166, -34, null]}, "seebeck_coefficient_by_axis_microvolt_per_K": {"a": {"300 K": [-265, -102, -27, null], "600 K": [-356, -172, -54, null], "900 K": [-412, -222, -80, null]}, "c": {"300 K": [-266, -102, -27, null], "600 K": [-357, -173, -54, null], "900 K": [-413, -223, -80, null]}}, "conductivity_over_relaxation_time_1e18_per_ohm_m_s": {"300 K": [0.16, 1.5, 12, null], "600 K": [0.15, 1.5, 11, null], "900 K": [0.14, 1.4, 11, null]}, "conductivity_over_relaxation_time_by_axis_1e18_per_ohm_m_s": {"a": {"300 K": [0.18, 1.7, 13, null], "600 K": [0.16, 1.6, 12, null], "900 K": [0.15, 1.5, 12, null]}, "c": {"300 K": [0.13, 1.3, 9.8, null], "600 K": [0.13, 1.2, 9.6, null], "900 K": [0.12, 1.1, 9.3, null]}}, "undoped_seebeck_coefficient_microvolt_per_K": {"900 K": -618}, "undoped_seebeck_coefficient_with_scattering_by_density_of_states_microvolt_per_K": {"900 K": -917}, "undoped_seebeck_coefficient_by_axis_microvolt_per_K": {"a": {"900 K": -520}, "c": {"900 K": -930}}, "undoped_conductivity_over_relaxation_time_1e18_per_ohm_m_s": {"900 K": 0.00021}, "undoped_conductivity_over_relaxation_time_by_axis_1e18_per_ohm_m_s": {"a": {"900 K": 0.00024}, "c": {"900 K": 0.00015}}, "undoped_carriers_of_each_sign_per_cm3": {"900 K": 1200000000000000.0}, "fermi_level_above_the_conduction_band_bottom_eV": {"300 K": [-0.01, 0.09, 0.39, null], "600 K": [-0.08, 0.07, 0.38, null], "900 K": [-0.18, 0.02, 0.37, null]}, "conductivity_mass_in_electron_masses": {"300 K": [0.17, 0.18, 0.24, null], "600 K": [0.19, 0.19, 0.25, null], "900 K": [0.2, 0.21, 0.25, null]}, "seebeck_mass_in_electron_masses": {"300 K": [0.17, 0.17, 0.19, null], "600 K": [0.17, 0.17, 0.2, null], "900 K": [0.18, 0.18, 0.2, null]}, "highest_power_factor_over_relaxation_time_1e10_W_per_m_K2_s": {"300 K": 1.6, "600 K": 4.5, "900 K": 8.1}, "doping_at_that_power_factor_per_cm3": {"300 K": 6e+18, "600 K": 2e+19, "900 K": 3e+19}, "seebeck_coefficient_at_that_power_factor_microvolt_per_K": {"300 K": -134, "600 K": -136, "900 K": -136}, "gap_of_these_bands_eV": 1.68}, "ground_state": {"method": "r²SCAN", "program": "dft", "energy_above_hull_meV_per_atom": 40, "magnetic_order": "none"}, "notes_on_the_results": {"notes": ["The bands are r²SCAN's, corrected by a fit to HSE06's own levels at 59 k-points. Near the edges the fit misses a point that is left out of it by about 3 meV, on average.", "The bands have a gap of 1.68 eV, against a gap of 1.10 eV in r²SCAN with spin–orbit coupling.", "Within 0.3 eV of their bottom, the conduction bands have minima at Γ (one valley).", "The undoped values hang on the gap, and the coefficient above all on the assumption that electrons and holes have the same relaxation time. At 900 K they hold only for a perfect crystal, since a real one's defects can outnumber so few carriers. At 900 K the coefficient can be tens of μV/K off, since the sums count no state over 18 kT from the Fermi level. At 300 and 600 K the gap is too wide for the sums to give them.", "A null Seebeck coefficient at one doping is where the Fermi level would lie over 0.5 eV beyond the gap, which wasn't calculated.", "The remaining notes are on the crystal's structure and ground state.", "Another structure of this formula, one from Alexandria in space group Pna2_1, lies 5 meV per atom below the crystal.", "Without spin–orbit coupling, a narrow gap in r²SCAN of a compound of Sb, Te, Hg or Tl can be too wide as well as too narrow."]}, "run_times": {"this_property": ["r²SCAN+SOC single point with band energies, 6 runs (4 atoms, 108 k-points): from 8 s (bands at 5 k-points) to 18 s (bands at 81 k-points) on 4 vCPUs (AMD EPYC), summing to 69 s.", "r²SCAN+SOC single point with band energies (4 atoms, 108 k-points, bands at 102 k-points): 10 s on 16 vCPUs (AMD EPYC).", "Gaussian-process model of a hybrid's correction to the bands, 3 runs: 1 s each on 4 vCPUs (AMD EPYC), summing to 3 s.", "HSE06+SOC single point with band energies, 2 runs (4 atoms, 108 k-points, light settings): 89 s (bands at 19 k-points) and 91 s (bands at 24 k-points) on 16 vCPUs (AMD EPYC).", "BoltzTraP2, band interpolation and Boltzmann transport (4 atoms, 8 bands, 236 irreducible k-points): 23 s on 4 vCPUs (AMD EPYC).", "BoltzTraP2, band interpolation and search for valleys (4 atoms, 8 bands, 236 irreducible k-points): 29 s on 4 vCPUs (AMD EPYC).", "Together these used 59 vCPU-minutes."]}}